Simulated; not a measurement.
{"guest": "S", "face": "Ir(211)", "about": "S on the face and between the atoms under it. That bears on whether it gathers at the face of a growing film of Ir, or is buried in it. The face was cut from the crystal with a = 3.86 Å. It has (111) terraces three atoms wide, between (100) steps.", "coverage": "1 S atom in the cell, or 1.4 on each nm²", "method": "Plane-wave PAW DFT in VASP 6.6.1, with its usual datasets at 450 eV. rev-vdW-DF2 made the structures, from the proposals of the learned potential PET-MAD. RPBE, BEEF-vdW and r²SCAN+rVV10 are single points on those, with all lengths scaled to each one's own lattice. The face is an ideal one, in a small cell with no other defect, and energies are electronic unless they say otherwise. The slab is Ir56, 10.1 Å thick with its lowest 16 atoms held, in a cell of 0.73 nm² by 23.7 Å. Its k-mesh is 3×3 for structures and 4×4 shifted for energies, which are extrapolated from a Gaussian smearing of 0.2 eV, and have a dipole correction. The slab's runs have no spin, and each state was tested for a magnet from one start in rev-vdW-DF2. Against rev-vdW-DF2's, lengths are +0.7% in RPBE, +0.6% in BEEF-vdW, -0.4% in r²SCAN+rVV10. A depth is measured from the surface that a ball of radius 4 Å traces as it rolls over the film's nuclei. An atom is on the face where that is negative, shallow down to 2.15 Å, and deep from there to 4.3 Å.", "search": "PET-MAD relaxed 181 starts of the atom, on the face and under it, and found 19 minima that leave the other atoms on their sites. DFT relaxed the lowest few of each zone, and also started in up to three shallow holes where PET-MAD has no minimum. A zone's state is the lowest that ended there. Any structure in which whole planes of the film had slid was set aside, even if lower, since these values are for the unfaulted film. PET-MAD then tried 96 bands between near minima, and 48 pushes of the atom. A top is the highest saddle that DFT converged on the lowest route that was found between two states, and was followed down on both sides. A route may begin at any site on the face whose depth is less than −0.8 Å, since moves along the face are taken to be easier. A lower state or route may exist, and a hop this near the face needn't have the bulk's barrier. Last, as a test, each buried state with a film atom over 0.6 Å off its clean site was shaken at random, by about 0.08 Å an atom, and relaxed again. One such shake can miss an unstable state.", "known_errors": ["Our check against measurements, mostly quoted ones, had only lone atoms in pure metals, with no halogen and only two on a lattice site. It added the interstitials' zero-point energies. For the deepest H's energy against the enthalpy of solution in the bulk, in 14 cases (H), rev-vdW-DF2 was off by a mean 0.11 eV (24% of their mean size), and by 21% in the changes between them, which met our mark. The first figure is 42% in RPBE, 52% in BEEF-vdW and 23% in r²SCAN+rVV10. For the face's state against the deepest, beside the enthalpy of segregation, in 15 cases (C, S, Si and H), rev-vdW-DF2 was off by a mean 0.29 eV (23% of their mean size), and by 56% in the changes between them, which missed our mark. The first figure is 25% in RPBE, 25% in BEEF-vdW and 30% in r²SCAN+rVV10. Those on a lattice site were off by 0.70 eV (50%) and 0.75 eV (79%), against measurements that we had marked beforehand as weak.", "For the barriers against measured ones, most of which are of diffusion in the bulk and were set beside the inner hop's, in 15 cases (C, H, N and O), rev-vdW-DF2 was off by a mean 0.24 eV (18% of their mean size), and by 34% in the changes between them, which missed our mark. The first figure is 17% in RPBE, 19% in BEEF-vdW and 19% in r²SCAN+rVV10.", "In random samples, the differences between a case's states and tops moved by a mean 0.01 eV (1% of their mean size) and at most 0.10 eV, in 174 cases, with two more k-points each way in rev-vdW-DF2. Lone atoms' formation energies then moved by a mean 0.01 eV (1% of their mean size) and at most 0.14 eV, in 171 cases. The Bader charges' grid wasn't tested.", "Our DFT code, a second code with its own datasets, differed on the energies between states and tops by a mean 0.02 eV (1% of their mean size) and at most 0.14 eV, in 122 cases, and in r²SCAN+rVV10 by a mean 0.02 eV (1% of their mean size) and at most 0.15 eV, in 122 cases. It didn't repeat the formation energies.", "On lattice sites, a larger slab moved those differences in rev-vdW-DF2 by a mean 0.11 eV (13% of their mean size) and at most 0.53 eV, in 18 cases, and the formation energies by a mean 0.09 eV (5% of their mean size) and at most 0.59 eV, in 20 cases.", "Between the atoms, a larger slab moved those differences in rev-vdW-DF2 by a mean 0.08 eV (4% of their mean size) and at most 0.37 eV, in 9 cases, and the formation energies by a mean 0.05 eV (4% of their mean size) and at most 0.20 eV, in 9 cases.", "With three times the starts, on the same potential, 1 of 119 states and 1 of 15 tops were new or over 0.05 eV lower."], "states": {"on the face": {"formation_energy_eV": {"from": "H2S less H2, in the gas", "rev-vdW-DF2": -2.54, "RPBE": -2.04, "BEEF-vdW": -2.29, "r²SCAN+rVV10": -2.63, "range": "0.59 eV, 25% of their mean size", "signs": "agree"}, "in_rev-vdW-DF2": {"depth_Å": -1.97, "height_over_the_clean_face's_outermost_atoms_Å": 1.44, "nearest_neighbours_Å": {"Ir": [2.29, 2.29, 2.37]}, "bader_charge_e": -0.21, "largest_move_of_a_film_atom_Å": 0.1, "strain_energy_of_the_film_without_its_guests_on_the_structures_mesh_eV": 0.2, "wavenumbers_cm-1": "196 254 364", "it_and_its_neighbours_Å": "S 0.00 0.00 1.44; Ir 1.77 0.40 0.05; Ir -0.04 -1.82 0.05; Ir -0.87 0.71 -0.64"}}, "shallow": {"formation_energy_eV": {"from": "H2S less H2, in the gas", "rev-vdW-DF2": 1.52, "RPBE": 1.95, "BEEF-vdW": 1.7, "r²SCAN+rVV10": 1.45, "range": "0.50 eV, 30% of their mean size", "signs": "agree"}, "energy_over_that_on_the_face_eV": {"rev-vdW-DF2": 4.07, "RPBE": 3.99, "BEEF-vdW": 3.99, "r²SCAN+rVV10": 4.08, "range": "0.09 eV, 2% of their mean size", "signs": "agree"}, "in_rev-vdW-DF2": {"depth_Å": 0.83, "height_over_the_clean_face's_outermost_atoms_Å": -1.42, "nearest_neighbours_Å": {"Ir": [2.19, 2.19, 2.3, 2.37, 2.37]}, "bader_charge_e": -0.09, "largest_move_of_a_film_atom_Å": 1.29, "strain_energy_of_the_film_without_its_guests_on_the_structures_mesh_eV": 3.9, "wavenumbers_cm-1": "262 396 398", "it_and_its_neighbours_Å": "S 0.00 0.00 -1.42; Ir 1.14 1.37 -0.15; Ir -1.11 -1.39 -0.14; Ir 0.08 -0.06 -3.72; Ir -1.72 1.41 -2.24; Ir 1.73 -1.41 -0.60"}}, "deep": {"formation_energy_eV": {"from": "H2S less H2, in the gas", "rev-vdW-DF2": 4.56, "RPBE": 4.85, "BEEF-vdW": 4.47, "r²SCAN+rVV10": 4.79, "range": "0.38 eV, 8% of their mean size", "signs": "agree"}, "energy_over_that_on_the_face_eV": {"rev-vdW-DF2": 7.1, "RPBE": 6.89, "BEEF-vdW": 6.76, "r²SCAN+rVV10": 7.41, "range": "0.65 eV, 9% of their mean size", "signs": "agree"}, "in_rev-vdW-DF2": {"depth_Å": 3.13, "height_over_the_clean_face's_outermost_atoms_Å": -3.63, "nearest_neighbours_Å": {"Ir": [2.18, 2.18, 2.19, 2.19, 2.19, 2.23]}, "bader_charge_e": -0.15, "largest_move_of_a_film_atom_Å": 0.44, "strain_energy_of_the_film_without_its_guests_on_the_structures_mesh_eV": 3.1, "wavenumbers_cm-1": "438 468 489", "it_and_its_neighbours_Å": "S 0.00 0.00 -3.63; Ir -0.05 2.02 -2.79; Ir -1.98 -0.35 -2.79; Ir 1.89 0.42 -4.66; Ir -0.03 -1.93 -4.66; Ir 0.99 -0.81 -1.84; Ir -0.97 0.79 -5.48"}}}, "barriers": {"rates": "By transition-state theory for one atom, at kT/h over the highest in free energy of the top and the two states, with no tunnelling or count of equivalent paths. Only that atom vibrates, harmonically and as in rev-vdW-DF2, with modes under 50 cm⁻¹ raised to that. At a top it has the two modes across its own motion.", "°C": [200, 300, 400], "from the face to the shallow state": {"route": "PET-MAD's route has 2 saddles, of which DFT tried the highest 1.", "inward": {"barrier_eV": {"rev-vdW-DF2": 4.18, "RPBE": 4.14, "BEEF-vdW": 4.11, "r²SCAN+rVV10": 4.3, "range": "0.19 eV, 5% of their mean size"}, "rev-vdW-DF2_zero_point_change_to_the_top_eV": -0.02, "rev-vdW-DF2_prefactor_at_300_°C_per_s": "5.2e+12", "log10_rate_constant_per_s": {"rev-vdW-DF2": [-31.7, -23.9, -18.5], "RPBE": [-31.2, -23.5, -18.1], "BEEF-vdW": [-30.9, -23.3, -17.9], "r²SCAN+rVV10": [-32.9, -24.9, -19.3], "range": [2.0, 1.6, 1.4]}}, "outward": {"barrier_eV": {"rev-vdW-DF2": 0.12, "RPBE": 0.15, "BEEF-vdW": 0.12, "r²SCAN+rVV10": 0.22, "range": "0.10 eV, 66% of their mean size"}, "rev-vdW-DF2_zero_point_change_to_the_top_eV": -0.03, "rev-vdW-DF2_prefactor_at_300_°C_per_s": "9.1e+12", "log10_rate_constant_per_s": {"rev-vdW-DF2": [12.0, 12.2, 12.4], "RPBE": [11.6, 11.9, 12.1], "BEEF-vdW": [12.0, 12.2, 12.3], "r²SCAN+rVV10": [10.9, 11.3, 11.6], "range": [1.1, 0.9, 0.8]}}, "top_in_rev-vdW-DF2": {"depth_Å": 0.58, "height_over_the_clean_face's_outermost_atoms_Å": -1.37, "nearest_neighbours_Å": {"Ir": [2.21, 2.24, 2.34, 2.41, 2.45]}, "bader_charge_e": -0.14, "largest_move_of_a_film_atom_Å": 1.66, "strain_energy_of_the_film_without_its_guests_on_the_structures_mesh_eV": 3.36, "wavenumbers_cm-1": "251 308", "it_and_its_neighbours_Å": "S 0.00 0.00 -1.37; Ir 1.27 1.69 -0.72; Ir -1.14 -1.24 0.12; Ir 1.97 -1.03 -0.64; Ir 0.26 0.29 -3.75; Ir -1.49 1.74 -2.22"}, "minima_on_its_two_sides_in_rev-vdW-DF2": {"outer": {"is": "with one of the film's atoms moved by over 1.5 Å", "depth_Å": -1.53, "eV_against_the_top_on_the_structures_mesh": -2.25}, "inner": {"is": "shallow", "depth_Å": 0.83, "eV_against_the_top_on_the_structures_mesh": -0.1}}}, "from the shallow state to the deep state": {"route": "PET-MAD's route has 8 saddles, of which DFT tried the highest 2. DFT tried the tops of 3 routes.", "inward": {"no_single_barrier_or_rate": "In rev-vdW-DF2 on the structures' mesh, the route passes a minimum 2.15 eV under this state, at a depth of -1.5 Å, from which it has to climb 5.32 eV. That minimum would hold the atom, and the top's height wouldn't give the time that this way takes.", "top_over_this_state_eV": {"rev-vdW-DF2": 3.2, "RPBE": 3.05, "BEEF-vdW": 2.95, "r²SCAN+rVV10": 3.47, "range": "0.52 eV, 16% of their mean size"}}, "outward": {"no_single_barrier_or_rate": "In rev-vdW-DF2 on the structures' mesh, the route passes a minimum 5.15 eV under this state, at a depth of -1.5 Å, from which it has to climb 2.25 eV. That minimum would hold the atom, and the top's height wouldn't give the time that this way takes.", "top_over_this_state_eV": {"rev-vdW-DF2": 0.16, "RPBE": 0.15, "BEEF-vdW": 0.17, "r²SCAN+rVV10": 0.13, "range": "0.04 eV, 26% of their mean size"}}, "top_in_rev-vdW-DF2": {"depth_Å": 3.0, "height_over_the_clean_face's_outermost_atoms_Å": -3.52, "nearest_neighbours_Å": {"Ir": [2.16, 2.18, 2.2, 2.21, 2.23, 2.4]}, "bader_charge_e": -0.15, "largest_move_of_a_film_atom_Å": 0.7, "strain_energy_of_the_film_without_its_guests_on_the_structures_mesh_eV": 3.82, "wavenumbers_cm-1": "425 475", "it_and_its_neighbours_Å": "S 0.00 0.00 -3.52; Ir -0.22 1.92 -2.55; Ir 1.85 0.06 -4.67; Ir -1.96 -0.73 -2.83; Ir 0.93 -1.20 -1.92; Ir -0.98 0.43 -5.47; Ir -0.05 -2.14 -4.60"}, "minima_on_its_two_sides_in_rev-vdW-DF2": {"outer": {"is": "with one of the film's atoms moved by over 1.5 Å", "depth_Å": 2.81, "eV_against_the_top_on_the_structures_mesh": -0.75}, "inner": {"is": "deep", "depth_Å": 3.13, "eV_against_the_top_on_the_structures_mesh": -0.16}}}}, "doubts": ["Some of these results are doubtful; see the notes after them."], "notes_on_the_results": {"doubts": ["The shallow state has one of the film's atoms 1.3 Å off its site, so its energy includes that rearrangement.", "The deep state isn't the lowest that was found. A structure with one of the film's atoms moved by over 1.5 Å lies 1.17 eV lower, in rev-vdW-DF2 on the structures' mesh, and such structures weren't sought for themselves."]}, "run_times": ["a search with the learned potential PET-MAD, 6 runs (56 to 57 atoms): 22 to 5,520 s each on 16 vCPUs (AMD EPYC, Intel Xeon).", "rev-vdW-DF2 single point on a slab in our DFT code, 6 runs (56 to 57 atoms): 48 to 114 s each on 16 vCPUs (AMD EPYC, Intel Xeon).", "r²SCAN+rVV10 single point on a slab in our DFT code, 6 runs (56 to 57 atoms): 130 to 363 s each on 16 vCPUs (AMD EPYC, Intel Xeon)."]}